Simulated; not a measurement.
{"formula": "Rh2CrSn", "space_group": "I4/mmm", "property": "surface energy and work function", "of": {"face": "(0 0 1)", "terminations": ["CrSn, with 2 Rh at 1.79 Å beneath it as cut", "2 Rh, with CrSn at 1.79 Å beneath it as cut"]}, "method": {"name": "r²SCAN on a slab", "program": "dft", "known_error": "In our r²SCAN tests on four faces of Fe and Ni, work functions were 0.25 to 1.0 eV too low, and Fe's mean surface energy matched measurement; other magnets' are untested."}, "notes": ["The slab was started in the crystal's magnetic order, and no other was tried at the face.", "The surface stress is rough: in our test on one face of a metal, it went from 0.8 to 1.9 N/m with the mesh and the thickness.", "The moments are sizes, for each element's outermost atoms, however deep those lie. Each is within a sphere whose radius is about 0.4 of its atom's shortest bond, so a change in that bond at the face changes the value by that alone.", "The cut breaks 23.7 Rh–Cr (2.73 Å) and 23.7 Rh–Sn (2.73 Å) bonds per nm², for the two new faces together.", "The slab's two sides differ, so its energy and stress are their means, and any pair of numbers is in the order of the terminations.", "The slab is bare and stoichiometric. A learned potential (PET-OMat) chose its cut and starting positions, from which r²SCAN relaxed it, with its middle held. A reconstruction may have been missed, and no other thickness was tried.", "The values leave out spin–orbit coupling.", "The remaining notes are on the crystal's structure and ground state.", "r²SCAN can give a metal moments that are too large, or that the real one lacks, and can choose the wrong order."], "values": {"mean_surface_energy_J_per_m2": 2.09, "work_function_eV": [4.18, 4.57], "mean_tensile_surface_stress_averaged_over_directions_N_per_m": 1.1, "outer_atoms_move_out_from_slab_middle_A": [{"Sn": -0.01, "Cr": -0.03}, {"Rh": -0.16}], "moment_within_spheres_of_topmost_atoms_μB": [{"Cr": 3.62}, {"Cr": 2.74}], "their_moment_within_spheres_in_the_crystal_μB": [{"Cr": 3.11}, {"Cr": 3.11}]}, "structure": {"cell": {"a": 4.108, "c": 7.175}, "sites": [["Rh", "4d", 0, 0.5, 0.25], ["Cr", "2a", 0, 0, 0], ["Sn", "2b", 0, 0, 0.5]], "relaxed_in": "r²SCAN", "starting_structure": "a calculated one from the Materials Project", "slab": {"atoms": 16, "thickness_A": 14.3, "surface_cell": {"a": 4.11, "b": 4.11, "gamma": 90.0}}}, "ground_state": {"method": "r²SCAN", "program": "dft", "energy_above_hull_meV_per_atom": 0, "magnetic_order": "antiferromagnetic"}, "notes_on_the_results": {"notes": ["Another cut of this face gives 2.23 J/m²."]}, "run_times": {"this_property": ["The learned potential PET-OMat, first guess at the structure, which DFT may not use (8 atoms): 9 s on 4 vCPUs (AMD EPYC).", "The learned potential PET-OMat, screening and relaxations of candidate slabs, 3 runs (at most 96 atoms): from 31 s (1 face) to 81 s (13 faces) on 16 vCPUs, summing to 2.5 min.", "r²SCAN relaxation in a fixed cell, 5 runs (spin-polarised, cell with vacuum, 5 steps): from 29 s (16 atoms, 81 k-points) to 2.4 min (24 atoms, 45 k-points) on 16 vCPUs (AMD EPYC), summing to 8.3 min.", "r²SCAN single point, 9 runs (spin-polarised): from 18 s (8 atoms, 1,960 k-points) to 2.2 min (24 atoms, 98 k-points, cell with vacuum) on 16 vCPUs (AMD EPYC), summing to 11 min.", "Together these used 5.8 vCPU-hours.", "These runs were for 5 cuts of its faces together."]}}